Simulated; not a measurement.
{"formula": "KYCdSe3", "space_group": "Cmcm", "property": "Bader charges", "method": {"name": "r²SCAN+rVV10, with Bader's analysis of the density", "program": "our DFT code", "known_error": "In our tests on over 100 crystals, our DFT code's and VASP's mean charges of an element differed by 0.01 e in the median, and by about 0.3 e at most, in perchlorates, where our DFT code's match a calculation with all the electrons."}, "notes": ["A Bader charge is not an oxidation state: in a salt it's usually smaller, and in an alloy it also counts how the atoms share the space.", "Our own script averages the atoms' charges, and gives any maximum of the density on a bond between two like atoms of a non-metal or metalloid to those atoms.", "The remaining notes are on the crystal's structure and ground state.", "The gap in r²SCAN+rVV10 is typically 20 to 30% too narrow, by our tests."], "values": {"mean_charges_e": {"K": 0.83, "Y": 1.97, "Cd": 0.63, "Se": -1.14}, "mean_basin_volumes_Å3": {"K": 22.0, "Y": 15.3, "Cd": 19.9, "Se": 37.4}}, "structure": {"cell": {"a": 4.215, "b": 14.544, "c": 11.045}, "sites": [["K", "4c", 0, 0.2526, 0.25], ["Y", "4a", 0, 0, 0], ["Cd", "4c", 0, 0.5391, 0.25], ["Se", "4c", 0, 0.9275, 0.25], ["Se", "8f", 0, 0.369, 0.5496]], "relaxed_in": "r²SCAN+rVV10", "starting_structure": "a calculated one from the Alexandria database"}, "ground_state": {"method": "r²SCAN+rVV10", "program": "our DFT code", "energy_above_hull_meV_per_atom": 51, "magnetic_order": "none"}, "run_times": {"this_property": ["Our DFT code, r²SCAN+rVV10 single point with Bader charges (12 atoms, 108 k-points): 44 s on 4 vCPUs (Intel Xeon)."]}}